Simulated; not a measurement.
{"formula": "YScSi2O7", "space_group": "C2", "property": "Bader charges", "method": {"name": "r²SCAN, with Bader's analysis of the density", "program": "our DFT code", "known_error": "In our tests on over 100 crystals, our DFT code's and VASP's mean charges of an element differed by 0.01 e in the median, and by about 0.3 e at most, in perchlorates, where our DFT code's match a calculation with all the electrons."}, "notes": ["Sites are numbered by element in the order of the structure's list, and are given only where an element's atoms differ by 0.05 e or more.", "A Bader charge is not an oxidation state: in a salt it's usually smaller, and in an alloy it also counts how the atoms share the space.", "Our own script averages the atoms' charges, and gives any maximum of the density on a bond between two like atoms of a non-metal or metalloid to those atoms.", "The remaining notes are on the crystal's structure and ground state.", "The gap in r²SCAN is typically 20 to 30% too narrow, by our tests."], "structure": {"cell": {"a": 6.716, "b": 8.68, "c": 4.683, "beta": 101.65}, "sites": [["Y", "2a", 0, 0, 0], ["Sc", "2a", 0, 0.3885, 0], ["Si", "4c", 0.2197, 0.7048, 0.4138], ["O", "2b", 0, 0.7426, 0.5], ["O", "4c", 0.1169, 0.2, 0.2804], ["O", "4c", 0.2144, 0.546, 0.2268], ["O", "4c", 0.2437, 0.3515, 0.7873]], "relaxed_in": "r²SCAN", "starting_structure": "a calculated one from the Materials Project"}, "values": {"mean_charges_e": {"Y": 2.31, "Sc": 2.18, "Si": 3.33, "O": -1.59}, "charges_of_unlike_sites_e": {"O1": -1.71, "O2": -1.57, "O3": -1.58, "O4": -1.57}, "mean_basin_volumes_Å3": {"Y": 12.8, "Sc": 8.7, "Si": 2.8, "O": 15.2}}, "ground_state": {"method": "r²SCAN", "program": "our DFT code", "energy_above_hull_meV_per_atom": 0, "magnetic_order": "none"}, "run_times": {"this_property": ["Our DFT code, r²SCAN single point with Bader charges (11 atoms, 288 k-points): 22 s on 4 vCPUs (AMD EPYC)."]}}